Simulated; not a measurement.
{"formula": "Ca2Ga5Sn", "space_group": "Cmcm", "property": "optical response and colour of a metal", "method": {"name": "r²SCAN", "program": "dft", "known_error": "In our tests on 21 metals, its reflectance near 633 nm missed the measured one by 4 percentage points in the median, but by 19 to 28 in copper, TiN and AuAl₂, and in an earlier test by 38 in VN."}, "notes": ["The spectrum is that of independent particles, without local fields or spin–orbit coupling. The free electrons' damping isn't calculated, but taken as 0.1 eV. The transitions between bands are smeared by 0.1 eV, and their lifetimes, which would smooth peaks and dips, are left out.", "A reflectance is a flat surface's at normal incidence, and the colour is that of its mirror reflection in daylight. They and ε are means over polarisations. The film is free-standing and has that mean ε, and the sunlight is AM1.5G. The sphere is far smaller than the wavelength, and a value for a range is a mean over photon energy.", "The lowest plasmon is taken as the first energy at which ε₁ rises through zero with an ε₂ under 2, or under 5 if that zero is sharp. The strongest peak of energy loss can lie far higher. Over 8 eV ε₁ often grazes zero, so the plasmon can be many eV wide, and another zero could have counted. Its energy hasn't been tested against measurement."], "values": {"unscreened_plasma_energy_of_free_electrons_eV": 3.31, "least_unscreened_plasma_energy_over_polarisations_eV": 2.92, "polarisation_of_plasmon_and_onset": "along a", "lowest_plasmon_eV": 13.27, "interband_onset_eV": null, "reflectance_percent": {"450 nm": 63, "550 nm": 60, "633 nm": 59, "650 nm": 60}, "permittivity_at_633_nm": {"ε1": 0.13, "ε2": 29}, "interband_ε2": {"0.5 eV": 58, "0.75 eV": 39, "1 eV": 38, "1.25 eV": 30, "1.5 eV": 32, "2 eV": 29, "3 eV": 18, "5 eV": 5.7}, "colour_CIELAB": {"L*": 82, "a*": 0, "b*": -2, "C*": 2}, "sunlight_absorbed_by_an_opaque_piece_percent": 39, "daylight_through_a_10_nm_film_percent": 15, "width_of_hyperbolic_range_eV": 0.0, "absorption_of_a_small_sphere_in_water_um2_per_um3": {"400 to 700 nm": 11, "700 to 1350 nm": 4.2}, "mean_interband_ε2_from_800_to_2500_nm": 37}, "structure": {"cell": {"a": 4.432, "b": 18.008, "c": 8.844}, "sites": [["Ca", "4a", 0, 0, 0], ["Ca", "4c", 0, 0.2016, 0.25], ["Ga", "4c", 0, 0.4154, 0.25], ["Ga", "8f", 0, 0.1898, 0.6066], ["Ga", "8f", 0, 0.3492, 0.5051], ["Sn", "4c", 0, 0.5641, 0.25]], "relaxed_in": "r²SCAN", "starting_structure": "a calculated one from the Alexandria database"}, "ground_state": {"method": "r²SCAN", "program": "dft", "energy_above_hull_meV_per_atom": 59, "magnetic_order": "none"}, "notes_on_the_results": {"notes": ["The free electrons' plasma energy is 3.31 eV (4.0 along a, 2.9 along b and 2.9 along c). The plasmon is given for light polarised along a, where the crystal conducts best. That polarisation's ε₁ first rises through zero at 1.35 eV, but with an ε₂ of 21 that is too damped to count as a plasmon. The lowest zero that is sharp, or has little loss, is the plasmon at 13.27 eV.", "For light polarised along a, the ε₂ of the transitions between bands is already over 1 at 0.3 eV, the lowest energy that is looked at, so no onset is given. A clear window, in which it stays under 1 just above the plasmon, is looked for only where the plasmon lies under 5 eV.", "At 633 nm, by axis, ε is 1.4 + 19i along a, −7.5 + 35i along b and 6.5 + 34i along c. Depending on the polarisation, it reflects 52% along a, 66% along b and 59% along c, a contrast of 14 points.", "The absorption of a small sphere of it in water has no strong, clear peak between 0.5 and 5 eV, but rises to 78 μm² per μm³ by 5 eV. The sphere's plasmon needs ε₁ near −3.5 and a small ε₂.", "From 0.48 eV to 1.34 eV, ε₁ is negative for one polarisation and positive for another, and that is the widest of several such stretches. But to count as hyperbolic it has to be larger in size than ε₂ in both, and no such range is 0.05 eV wide. Within that stretch it comes nearest at 0.80 eV, where ε is −22 + 34i along a, 23 + 51i along b and 10 + 38i along c."]}, "run_times": {"this_property": ["r²SCAN single point with independent-particle optics (16 atoms, 200 k-points, 100-point k-mesh for the optics, 220 bands, k·p interpolation between the k-points): 51 s on 16 vCPUs (AMD EPYC)."]}}